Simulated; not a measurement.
{"series": "Mo through sheets with a divacancy", "what_changes": "the sheet", "about": "These values are gathered from the members' own records, and the series may have further members that aren't given here. A pair of members is compared in the methods that have both. The methods disagree on it if two put it in opposite orders, each by more than any stated margin, and it's otherwise too close to tell if one is within that margin. Signs are counted likewise. A percentage is null where the mean size is within the margin. Agreement between methods doesn't show that they're right.", "quantities": [{"quantity": "the barrier for one neutral atom to pass through, from where it lands on the upper face (0 where it falls into the opening; a low one can hide a deep trap, as it leaves out the energy to get away), in eV", "methods_and_checks": ["Plane-wave PAW DFT in our DFT code, on a neutral, free-standing sheet. r²SCAN+rVV10 (in TaS₂ and NbS₂, rev-vdW-DF2) relaxed the minima and paths, which the learned potential PET-MAD-S 1.6 proposed, and the other functionals are single points at its structures. The barriers are unchecked, as we found no measured one for a metal's passage through a known opening. Against related measurements, mostly on supported sheets or bulk crystals, r²SCAN+rVV10 missed two of our marks. Taking a top under the free atom's energy plus 0.3 eV as passable, it gave 4 of 5 reported outcomes (3 of them inferred with DFT's help), but not the only one that was blocked, Au at bilayer silica. For K on graphene it gave a binding 46% (0.46 eV) stronger, and a height just over 7% lower, than those on graphite, against marks of 25% and 7%. It met our marks on 6 bond lengths in graphene's holes (1.2% off on average; 4 are EXAFS fits of N-doped carbon powders) and on adatoms' sites and magnetism (5 of 6 right, but not Co's site). The search can miss a lower path or minimum. A second one, with other random starts and twice the effort, moved 5 of 58 random cases' barriers by over 0.1 eV: one down by 0.4 eV (53%), and four up by 8 to 14%. Another learned potential led DFT to a barrier over 0.1 eV lower in 2 of 27 (by 4 to 5%), and to such a deeper minimum in 1 of 28 (by 7% of its binding). Cells about twice as large moved 10 barriers by 0.05 eV on average (1.5% of their mean, but 45% of the smallest), and their binding energies by up to 7%, though the cases that depend most on the k-mesh weren't among them. In 4 cases VASP, on the same structures, differed by up to 0.02 eV in the barrier (at most 8%) and up to 0.13 eV in the binding energy (29% of that one)."], "members": [{"member": "graphene", "note": "In r²SCAN+rVV10 the opening holds the atom 6.5 eV more tightly than the perfect sheet does, so getting away costs more than passing.", "r²SCAN+rVV10": 1.75, "HSE06+rVV10": 1.59, "rev-vdW-DF2": 1.73, "RPBE": 1.86}, {"member": "monolayer h-BN", "note": "In r²SCAN+rVV10 the cell's moment is 2 μB at the upper landing and 4 at the top, so the barrier assumes that the spin changes freely on the way. In r²SCAN+rVV10 the opening holds the atom 7.3 eV more tightly than the perfect sheet does, so getting away costs more than passing.", "r²SCAN+rVV10": 1.25, "HSE06+rVV10": 1.21, "rev-vdW-DF2": 1.43, "RPBE": 1.45}], "agreement": {"margin": 0.1, "all methods": {"on_each_member's_sign": {"agree": 2, "disagree": 0}, "on_each_pair's_order": {"agree": 1, "disagree": 0}}, "HSE06+rVV10 against r²SCAN+rVV10": {"on_each_member's_sign": {"agree": 2, "disagree": 0}, "on_each_pair's_order": {"agree": 1, "disagree": 0}, "mean_difference": -0.1, "mean_absolute_difference_as_percent_of_the_mean_size": 6.7, "mean_absolute_difference_in_changes_between_members_as_percent_of_their_mean_size": 24.0}, "rev-vdW-DF2 against r²SCAN+rVV10": {"on_each_member's_sign": {"agree": 2, "disagree": 0}, "on_each_pair's_order": {"agree": 1, "disagree": 0}, "mean_difference": 0.08, "mean_absolute_difference_as_percent_of_the_mean_size": 6.7, "mean_absolute_difference_in_changes_between_members_as_percent_of_their_mean_size": 40.0}, "RPBE against r²SCAN+rVV10": {"on_each_member's_sign": {"agree": 2, "disagree": 0}, "on_each_pair's_order": {"agree": 1, "disagree": 0}, "mean_difference": 0.155, "mean_absolute_difference_as_percent_of_the_mean_size": 10.3, "mean_absolute_difference_in_changes_between_members_as_percent_of_their_mean_size": 18.0}}}, {"quantity": "the atom's binding energy in the deepest minimum that was found at the opening with the sheet's atoms in their places, from the free atom (positive where it binds), in eV", "methods_and_checks": ["Plane-wave PAW DFT in our DFT code, on a neutral, free-standing sheet. r²SCAN+rVV10 (in TaS₂ and NbS₂, rev-vdW-DF2) relaxed the minima and paths, which the learned potential PET-MAD-S 1.6 proposed, and the other functionals are single points at its structures. The barriers are unchecked, as we found no measured one for a metal's passage through a known opening. Against related measurements, mostly on supported sheets or bulk crystals, r²SCAN+rVV10 missed two of our marks. Taking a top under the free atom's energy plus 0.3 eV as passable, it gave 4 of 5 reported outcomes (3 of them inferred with DFT's help), but not the only one that was blocked, Au at bilayer silica. For K on graphene it gave a binding 46% (0.46 eV) stronger, and a height just over 7% lower, than those on graphite, against marks of 25% and 7%. It met our marks on 6 bond lengths in graphene's holes (1.2% off on average; 4 are EXAFS fits of N-doped carbon powders) and on adatoms' sites and magnetism (5 of 6 right, but not Co's site). The search can miss a lower path or minimum. A second one, with other random starts and twice the effort, moved 5 of 58 random cases' barriers by over 0.1 eV: one down by 0.4 eV (53%), and four up by 8 to 14%. Another learned potential led DFT to a barrier over 0.1 eV lower in 2 of 27 (by 4 to 5%), and to such a deeper minimum in 1 of 28 (by 7% of its binding). Cells about twice as large moved 10 barriers by 0.05 eV on average (1.5% of their mean, but 45% of the smallest), and their binding energies by up to 7%, though the cases that depend most on the k-mesh weren't among them. In 4 cases VASP, on the same structures, differed by up to 0.02 eV in the barrier (at most 8%) and up to 0.13 eV in the binding energy (29% of that one)."], "members": [{"member": "graphene", "r²SCAN+rVV10": 6.78, "HSE06+rVV10": 6.85, "rev-vdW-DF2": 6.83, "RPBE": 5.63}, {"member": "monolayer h-BN", "r²SCAN+rVV10": 7.58, "HSE06+rVV10": 7.77, "rev-vdW-DF2": 8.0, "RPBE": 6.98}], "agreement": {"margin": 0.1, "all methods": {"on_each_member's_sign": {"agree": 2, "disagree": 0}, "on_each_pair's_order": {"agree": 1, "disagree": 0}}, "HSE06+rVV10 against r²SCAN+rVV10": {"on_each_member's_sign": {"agree": 2, "disagree": 0}, "on_each_pair's_order": {"agree": 1, "disagree": 0}, "mean_difference": 0.13, "mean_absolute_difference_as_percent_of_the_mean_size": 1.8, "mean_absolute_difference_in_changes_between_members_as_percent_of_their_mean_size": 15.0}, "rev-vdW-DF2 against r²SCAN+rVV10": {"on_each_member's_sign": {"agree": 2, "disagree": 0}, "on_each_pair's_order": {"agree": 1, "disagree": 0}, "mean_difference": 0.235, "mean_absolute_difference_as_percent_of_the_mean_size": 3.3, "mean_absolute_difference_in_changes_between_members_as_percent_of_their_mean_size": 46.3}, "RPBE against r²SCAN+rVV10": {"on_each_member's_sign": {"agree": 2, "disagree": 0}, "on_each_pair's_order": {"agree": 1, "disagree": 0}, "mean_difference": -0.875, "mean_absolute_difference_as_percent_of_the_mean_size": 12.2, "mean_absolute_difference_in_changes_between_members_as_percent_of_their_mean_size": 68.8}}}]}